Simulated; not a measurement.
{"formula": "PdSn", "space_group": "Pnma", "property": "core-level binding energy in X-ray photoemission", "of": {"line": "Sn 3d5/2"}, "method": {"name": "HSE06 without the valence electrons' spin–orbit coupling, with a core electron lifted to the Fermi level on one atom in a supercell of 32 atoms, and the valence electrons relaxed (ΔSCF)", "program": "dft", "known_error": "In our tests without moments, this calculation in HSE06 put 15 measured lines of elements past Ti too low by 0.4 to 2.8 eV, so only differences between one element's crystals should be set against measurements."}, "notes": ["The energies are the calculation's own, with no measured line to set their scale. In the supercell, the DFT code's search for a lower state of the electrons was off. Satellites, vibrations and surfaces are left out."], "caution": "The crystal's structure or ground state is in some doubt; see the notes after the results.", "structure": {"cell": {"a": 6.095, "b": 3.945, "c": 6.478}, "sites": [["Pd", "4c", 0.009, 0.25, 0.1924], ["Sn", "4c", 0.1927, 0.25, 0.5916]], "relaxed_in": "r²SCAN", "starting_structure": "a measured one from the Crystallography Open Database"}, "values": {"binding_energy_from_the_fermi_level_eV": 482.49, "counted_from": "the Fermi level"}, "ground_state": {"method": "r²SCAN", "program": "dft", "energy_above_hull_meV_per_atom": 0, "magnetic_order": "none"}, "notes_on_the_results": {"notes": ["The same calculation in plain r²SCAN gives 484.93 eV. Part of that difference is the core's own, and alike in all of the element's crystals.", "The remaining notes are on the crystal's structure and ground state.", "Learned potentials relaxed some other structures of this formula and put them higher, and DFT didn't calculate them, so one may still be lower."]}, "run_times": {"this_property": ["HSE06 single point (8 atoms, 180 k-points): 1.7 min on 16 vCPUs (AMD EPYC).", "HSE06 ΔSCF core-level binding energy from a ground state and a spin-polarised core-hole run (32 atoms, 45 k-points): 45 min on 32 vCPUs (Intel Xeon).", "r²SCAN single point (8 atoms, 180 k-points): 13 s on 4 vCPUs (AMD EPYC).", "r²SCAN ΔSCF core-level binding energy from a ground state and a spin-polarised core-hole run (32 atoms, 45 k-points): 2.4 min on 16 vCPUs (AMD EPYC).", "Together these used 25 vCPU-hours."]}}